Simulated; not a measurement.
{"title": "W dissolved in C49 TiSi₂", "series": ["Guests in C49 TiSi₂, between the sites", "Guests in C49 TiSi₂, on the Si site", "Guests in C49 TiSi₂, on the Ti site", "W in silicides, between the sites", "W in silicides, on a metal's site", "W in silicides, on a non-metal's site"], "method": "Plane-wave PAW DFT in our DFT code, in a neutral periodic cell of the ideal crystal, of fixed size, at 0 K, with no zero-point energy or spin–orbit coupling. The learned potentials PET-MAD-S 1.6 and PET-OMat-S 1.0 proposed starting structures, and give none of the values. r²SCAN relaxed them with quicker settings: a 2×2×2 k-mesh, a smearing of 0.2 eV, coarser grids, larger cores for a host's late metals, and plane waves that fade out around 390 eV. r²SCAN's energies are single points at those structures, on a 5×5×5 mesh (interpolated from a coarser one) with that cutoff at 390 eV and a search for lower electronic and magnetic states, and are extrapolated from a smearing of 0.1 eV to none. PBEsol, RPBE and optB86b-vdW gave single points on the coarse mesh, with spin only where r²SCAN has moments and with those structures stretched to each one's own lattice, and take r²SCAN's correction for the mesh.", "definitions": "A solution energy is that of putting one guest atom in the crystal, and is positive where that costs energy. The guest comes from body-centred cubic W. A removed host atom goes to a reservoir at either of two limits. Each is where the host meets that pure element (hexagonal close-packed Ti; diamond-cubic Si) or, if that comes first, where the other element's vacancies cost nothing. Each method has its own limits, which are named as in r²SCAN. These are outer bounds, which ignore antisites, the host's other compounds and any that the guest would form. A relaxation volume is by how much the defect would swell the crystal at a fixed shape (which the bulk modulus also assumes), from the cell's pressure. The strain energy is roughly what that swelling would take off the solution energy, and hasn't been taken off. A route's highest saddle includes the making of any vacancy, and so is its activation energy in equilibrium, along its easiest direction. Routes and sites that aren't listed aren't compared, and may be lower.", "known_errors": "These solution energies haven't been checked against measurements. Interstitials' barriers in compounds haven't been checked against measurements. In compounds, activation energies were on average 51% off the measured ones, and 9 of 10 were too high. That misses our mark for the values. In tests, a final mesh 1.6 times as dense moved 9 solution energies by 0.03 eV on average (0.9% of their size, and 0.06 eV at most). Cells of twice the size moved 15 solution energies by 0.05 eV on average (1.4% of their size, and 0.19 eV at most). VASP in our DFT code's place moved 9 solution energies by 0.01 eV on average (0.3% of their size, and 0.03 eV at most).", "doubts": ["Some of these results are doubtful; see the notes after them."], "host": {"name": "C49 TiSi₂", "structure": "ZrSi₂ type (C49)", "space_group": "Cmcm (63)", "r²SCAN lattice constants, Å": [3.527, 13.514, 3.565], "r²SCAN bulk modulus, GPa": 139, "supercell": "120 sites, at least 13.2 Å from their images", "formation energy, eV per atom": {"r²SCAN": -0.55, "PBEsol": -0.67, "RPBE": -0.52, "optB86b-vdW": -0.57}, "r²SCAN mean Bader charges, e": {"Ti": 1.25, "Si": -0.62}, "r²SCAN chemical potentials, in eV from the pure elements'": {"Ti-rich (where Si vacancies cost nothing)": {"Ti": -0.25, "Si": -0.71}, "Si-rich": {"Ti": -1.66, "Si": 0.0}}}, "sites": {"on the Ti site": {"solution energy, eV": {"against pure Ti": {"r²SCAN": 1.91, "PBEsol": 1.83, "RPBE": 1.77, "optB86b-vdW": 1.85}, "Ti-rich (where Si vacancies cost nothing)": {"r²SCAN": 1.66, "PBEsol": 1.83, "RPBE": 1.58, "optB86b-vdW": 1.85}, "Si-rich": {"r²SCAN": 0.25, "PBEsol": -0.19, "RPBE": 0.21, "optB86b-vdW": 0.16}}, "agreement": "r²SCAN, PBEsol, RPBE and optB86b-vdW put its value against pure Ti from 1.77 to 1.91 eV, a spread of 7% of r²SCAN's value.", "in r²SCAN": {"guest's nearest atoms' distances, Å": {"Si": [2.59, 2.59, 2.59, 2.59, 2.63, 2.63, 2.64, 2.64, 2.9, 2.9], "Ti": [3.37, 3.37]}, "guest's Bader charge, e": 0.26, "guest's Bader volume, Å³": 16.1, "guest's moment, μB": 0.0, "relaxation volume, Å³": -1.4, "those distances in the perfect crystal, Å": {"Si": [2.58, 2.58, 2.58, 2.58, 2.66, 2.66, 2.66, 2.66, 2.81, 2.81], "Ti": [3.31, 3.31]}, "guest's distance from the site, Å": 0.07, "largest move of a host atom, Å": 0.05, "strain energy of the fixed cell, eV": 0.0, "atoms around the guest (x y z from it, Å)": "Si -1.76 0.70 1.77; Si 1.76 0.69 1.77; Si 1.76 0.70 -1.78; Si -1.76 0.70 -1.78; Si -1.78 -1.94 0.00; Si 1.78 -1.94 0.00; Si 0.00 -1.93 1.79; Si 0.00 -1.93 -1.79; Si -1.76 2.30 0.00; Si 1.76 2.30 0.00; Ti 0.00 2.86 1.77; Ti 0.00 2.86 -1.78"}}, "on the Si site": {"solution energy, eV": {"against pure Si": {"r²SCAN": 1.77, "PBEsol": 1.99, "RPBE": 1.7, "optB86b-vdW": 1.8}, "Ti-rich (where Si vacancies cost nothing)": {"r²SCAN": 1.07, "PBEsol": 0.99, "RPBE": 1.01, "optB86b-vdW": 0.95}, "Si-rich": {"r²SCAN": 1.77, "PBEsol": 1.99, "RPBE": 1.7, "optB86b-vdW": 1.8}}, "agreement": "r²SCAN, PBEsol, RPBE and optB86b-vdW put its value against pure Si from 1.70 to 1.99 eV, a spread of 16% of r²SCAN's value.", "in r²SCAN": {"guest's nearest atoms' distances, Å": {"Si": [2.56, 2.57, 2.68, 2.68, 2.71, 2.71], "Ti": [2.64, 2.64, 2.64, 2.64, 3.21, 3.21]}, "guest's Bader charge, e": -0.23, "guest's Bader volume, Å³": 17.6, "guest's moment, μB": 0.0, "relaxation volume, Å³": 6.9, "those distances in the perfect crystal, Å": {"Si": [2.38, 2.38], "Ti": [2.58, 2.58, 2.58, 2.58, 2.81, 2.81]}, "guest's distance from the site, Å": 0.53, "largest move of a host atom, Å": 0.2, "strain energy of the fixed cell, eV": 0.01, "atoms around the guest (x y z from it, Å)": "Si 0.00 1.92 1.70; Si 0.00 1.92 -1.70; Ti -1.84 -0.05 1.89; Ti 1.84 -0.05 1.89; Ti 1.84 -0.05 -1.89; Ti -1.84 -0.05 -1.90; Si 1.77 -2.02 0.00; Si -1.77 -2.02 0.00; Si 0.00 -2.02 1.80; Si 0.00 -2.02 -1.80; Ti -1.78 2.68 0.00; Ti 1.78 2.68 0.00", "each Wyckoff site's energy over the lowest, with the quicker settings, eV": [["4c", 0.0], ["4c", 0.48]]}}, "added, as an interstitial": {"solution energy, eV": {"r²SCAN": 4.35, "PBEsol": 4.61, "RPBE": 3.98, "optB86b-vdW": 4.25}, "agreement": "r²SCAN, PBEsol, RPBE and optB86b-vdW put it from 3.98 to 4.61 eV, a spread of 14% of r²SCAN's value.", "in r²SCAN": {"form": "The guest lies off the sites, 1.89 Å from the nearest.", "guest's nearest atoms' distances, Å": {"Si": [2.28, 2.28, 2.29, 2.29, 2.29], "Ti": [2.66, 2.85, 2.85, 2.85, 2.85]}, "guest's Bader charge, e": -1.18, "guest's Bader volume, Å³": 17.7, "guest's moment, μB": 0.0, "relaxation volume, Å³": 34.4, "atoms around the guest (x y z from it, Å)": "Si 2.16 -0.74 0.00; Si -2.16 -0.74 0.00; Si 0.00 2.29 0.00; Si 0.00 -0.82 -2.14; Si 0.00 -0.82 2.14; Ti 0.00 -2.66 0.00; Ti 1.78 1.28 1.82; Ti 1.78 1.28 -1.82; Ti -1.78 1.28 -1.82; Ti -1.78 1.28 1.82", "strain energy of the fixed cell, eV": 0.3}}}, "compared": {"Ti-rich (where Si vacancies cost nothing)": {"lowest of these sites": {"r²SCAN": "Si site", "PBEsol": "Si site", "RPBE": "Si site", "optB86b-vdW": "Si site"}, "each route's highest saddle over the guest on its lowest site, eV": {"as an interstitial": {"r²SCAN": 5.45, "PBEsol": 5.67, "RPBE": 5.09, "optB86b-vdW": 5.44}, "by Ti vacancies": {"r²SCAN": 8.27, "PBEsol": 8.61, "RPBE": 7.41, "optB86b-vdW": 8.35}}, "lowest of these routes": {"r²SCAN": "as an interstitial", "PBEsol": "as an interstitial", "RPBE": "as an interstitial", "optB86b-vdW": "as an interstitial"}}, "Si-rich": {"lowest of these sites": {"r²SCAN": "Ti site", "PBEsol": "Ti site", "RPBE": "Ti site", "optB86b-vdW": "Ti site"}, "each route's highest saddle over the guest on its lowest site, eV": {"as an interstitial": {"r²SCAN": 6.26, "PBEsol": 6.84, "RPBE": 5.9, "optB86b-vdW": 6.23}, "by Ti vacancies": {"r²SCAN": 6.26, "PBEsol": 5.76, "RPBE": 5.46, "optB86b-vdW": 5.75}}, "lowest of these routes": {"r²SCAN": "by Ti vacancies", "PBEsol": "by Ti vacancies", "RPBE": "by Ti vacancies", "optB86b-vdW": "by Ti vacancies"}}}, "notes_on_the_results": {"doubts": ["The route by Ti vacancies has doubts, which its own record lists."]}, "run_times": ["r²SCAN relaxation of the perfect supercell, in our DFT code (120 atoms): 64 s on 16 vCPUs (AMD EPYC).", "r²SCAN single points at the full cutoff, on the fine mesh with a search for lower electronic states, and on the coarse mesh, in our DFT code, 8 runs (120 to 121 atoms): 28 to 36 s each on one H100.", "single points in PBEsol, RPBE, optB86b-vdW, in our DFT code, 4 runs (120 to 121 atoms): 11 to 27 s each on one H100.", "relaxations of a reference crystal or molecule in each functional, in our DFT code, 8 runs (1 to 8 atoms): 4 to 69 s each on 8 vCPUs (AMD EPYC).", "a search for single sites' forms with the learned potential PET-OMat-S 1.0, which only proposes structures, 2 runs (120 atoms): 93 to 141 s each on 4 vCPUs (AMD EPYC).", "r²SCAN relaxations of one site, in our DFT code, 2 runs (120 atoms): 152 to 384 s each on 8 vCPUs (AMD EPYC 9755).", "a search for forms and paths with the learned potential PET-OMat-S 1.0, which only proposes structures, 2 runs (121 atoms): 1,207 to 1,314 s each on 8 vCPUs (AMD EPYC, Intel Xeon).", "a stretch of the search for the lowest path, which is many r²SCAN relaxations and elastic bands, in our DFT code (121 atoms): 312 s on one H100."]}